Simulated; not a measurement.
{"formula": "MnPd2Te2", "space_group": "Ibam", "property": "plasma frequency and Fermi velocity", "method": {"name": "r²SCAN", "program": "The DFT code and BoltzTraP2 26.3.1", "known_error": "In our tests on 28 metals, its plasma frequencies missed the measured ones by 13% in the median and were mostly too high, most of all in the magnets Fe and FeSn, at 1.7 and 2.6 times the measured."}, "notes": ["The sums over the Fermi surface are at 300 K, without spin–orbit coupling, averaged over magnetic domains. The plasma frequency is Drude's, unscreened. All electrons are taken to have one mean free path λ, which isn't calculated. Correlations that make electrons heavier are left out.", "These are the figures of the magnetic order that is given, and can change much with that order.", "The remaining notes are on the crystal's structure and ground state.", "r²SCAN can give a metal moments that are too large, or that the real one lacks, and can choose the wrong order."], "caution": "Some of these results are doubtful; see the notes after them.", "values": {"plasma_frequency_eV": 2.95, "rms_fermi_velocity_1e5_m_per_s": 4.36, "resistivity_times_mean_free_path_1e-16_ohm_m2": 26.8, "lowest_plasma_frequency_eV": 1.96, "highest_plasma_frequency_eV": 3.51, "resistivity_times_mean_free_path_along_best_axis_1e-16_ohm_m2": 20.3, "resistivity_times_mean_free_path_along_worst_axis_1e-16_ohm_m2": 51.1}, "structure": {"cell": {"a": 6.604, "b": 11.09, "c": 5.662}, "sites": [["Mn", "4a", 0, 0, 0.25], ["Pd", "8j", 0.198, 0.3855, 0], ["Te", "8j", 0.2776, 0.139, 0]], "relaxed_in": "r²SCAN", "starting_structure": "a calculated one from the Alexandria database"}, "ground_state": {"method": "r²SCAN", "program": "dft", "energy_above_hull_meV_per_atom": 146, "magnetic_order": "antiferromagnetic"}, "notes_on_the_results": {"notes": ["The plasma frequency is 3.51 eV along b, 3.15 along c and 1.96 along a, with a root mean square of 2.95. On their own k-mesh, these sums have 0.36 states per eV and atom at the Fermi level.", "The resistivity times λ is 20.3 × 10⁻¹⁶ Ω m² along b, 23.2 along c and 51.1 along a, with a harmonic mean of 26.8.", "A check of the slopes at some points suggests that the interpolation makes the plasma frequency about 4% too low.", "The remaining notes are on the crystal's structure and ground state.", "The crystal's relaxation moved far from the starting structure.", "A non-collinear magnetic order, of which none was calculated, is likely to be lower.", "In its magnetic order, a distortion strains the crystal by up to 0.5% and shifts atoms by up to 0.02 Å, which is averaged out in the structure that is given."]}, "run_times": {"this_property": ["r²SCAN single point with band energies, 75 runs (20 atoms, 288 k-points, spin-polarised): from 1.9 min (bands at 320 k-points) to 4.2 min (bands at 318 k-points) on 16 vCPUs (AMD EPYC), summing to 4.0 h.", "BoltzTraP2, band interpolation and Boltzmann transport, 4 runs (20 atoms): from 4 s (16 bands, 99 irreducible k-points) to 27 s (16 bands, 2,162 irreducible k-points) on 4 vCPUs (AMD EPYC), summing to 41 s.", "BoltzTraP2, band interpolation and Boltzmann transport, 2 runs (20 atoms, 16 bands): 77 s (6,034 irreducible k-points) and 5.5 min (12,475 irreducible k-points) on 32 vCPUs (AMD EPYC).", "Together these used 68 vCPU-hours."]}}